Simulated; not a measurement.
{"formula": "YSiF7", "space_group": "P2_1", "property": "spin–orbit splittings at the band edges", "method": {"name": "r²SCAN with spin–orbit coupling", "program": "dft", "known_error": "In our tests on 11 semiconductors with no atom heavier than tellurium, r²SCAN's split-off energies were typically 5% under the measured ones (in Carrier and Wei, arXiv:cond-mat/0403409), while its gaps are usually too narrow, and its spin splittings have had only one test against measurement (Sakano et al., arXiv:1205.3005)."}, "notes": ["The bands, and so the gap, were made self-consistent with spin–orbit coupling, with no atom moved.", "Coordinates of k are in the reciprocal axes of the conventional cell.", "The remaining notes are on the crystal's structure and ground state.", "The gap of a halide in r²SCAN is typically 25 to 35% too narrow, by our tests."], "structure": {"cell": {"a": 5.729, "b": 5.166, "c": 7.67, "beta": 101.7}, "sites": [["Y", "2a", 0.1661, 0, 0.1878], ["Si", "2a", 0.3053, 0.0175, 0.719], ["F", "2a", 0.0843, 0.7998, 0.7121], ["F", "2a", 0.1048, 0.2628, 0.7015], ["F", "2a", 0.0969, 0.6333, 0.0366], ["F", "2a", 0.265, 0.0053, 0.4958], ["F", "2a", 0.3513, 0.035, 0.9438], ["F", "2a", 0.4849, 0.2812, 0.2627], ["F", "2a", 0.4802, 0.7415, 0.2799]], "relaxed_in": "r²SCAN", "starting_structure": "a guess, made by putting other elements into another crystal's structure, and relaxing or resizing it with learned potentials"}, "values": {"r²SCAN_gap_without_the_coupling_eV": 8.58, "r²SCAN_gap_with_the_coupling_eV": 8.57, "valence_top_at": "near k = (0.03, 0, 0.03)", "conduction_bottom_at": "near k = (0.01, 0, −0.46)", "valence_spin_splitting_meV": 3, "valence_spin_splitting_coefficient_α_eV_Å": "under 0.05", "conduction_spin_splitting_meV": 0, "conduction_spin_splitting_coefficient_α_eV_Å": "under 0.05"}, "ground_state": {"method": "r²SCAN", "program": "dft", "energy_above_hull_meV_per_atom": 10, "magnetic_order": "none"}, "notes_on_the_results": {"notes": ["Without the coupling, neither edge is a threefold level that lies clear of the other bands, so no split-off energy is given.", "Spins at the valence edge: the band's two branches lie 2.8 meV apart. The edge lies 0.048 Å⁻¹ from Γ, where time reversal makes them meet, and under 1 meV higher than the band there. Near Γ they have no splitting that is linear in k, or one with a coefficient under 0.05 eV Å.", "Spins at the conduction edge: the band's two branches lie within 1 meV of each other. Near the zone-boundary point k = (0, 0, 0.5) they have no splitting that is linear in k, or one with a coefficient under 0.05 eV Å.", "The remaining notes are on the crystal's structure and ground state.", "The crystal lies 10 meV per atom above another structure of this formula, one built by analogy with a form of YPtF₇, in space group P2_1/c."]}, "run_times": {"this_property": ["r²SCAN+SOC single point with band energies (18 atoms, 48 k-points, with a search for the band edges): 6.1 min on 16 vCPUs (Intel Xeon)."]}}